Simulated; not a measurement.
{"formula": "LaCu2Zn5", "space_group": "Immm", "property": "optical response and colour of a metal", "method": {"name": "r²SCAN", "program": "dft", "known_error": "In our tests on 21 metals, its reflectance near 633 nm missed the measured one by 4 percentage points in the median, but by 19 to 28 in copper, TiN and AuAl₂, and in an earlier test by 38 in VN."}, "notes": ["The spectrum is that of independent particles, without local fields or spin–orbit coupling. The free electrons' damping isn't calculated, but taken as 0.1 eV. The transitions between bands are smeared by 0.1 eV, and their lifetimes, which would smooth peaks and dips, are left out.", "A reflectance is a flat surface's at normal incidence, and the colour is that of its mirror reflection in daylight. They and ε are means over polarisations. The film is free-standing and has that mean ε, and the sunlight is AM1.5G. The sphere is far smaller than the wavelength, and a value for a range is a mean over photon energy.", "r²SCAN puts the filled d bands of Cu too high, so any transitions from them begin too low, in a true metal by some tenths of an eV. r²SCAN misplaces the f levels of La, so the transitions from or to them are unreliable.", "The lowest plasmon is taken as the first energy at which ε₁ rises through zero with an ε₂ under 2, or under 5 if that zero is sharp. The strongest peak of energy loss can lie far higher. Over 8 eV ε₁ often grazes zero, so the plasmon can be many eV wide, and another zero could have counted. Its energy hasn't been tested against measurement."], "values": {"unscreened_plasma_energy_of_free_electrons_eV": 5.73, "least_unscreened_plasma_energy_over_polarisations_eV": 4.76, "polarisation_of_plasmon_and_onset": "along a", "lowest_plasmon_eV": 12.4, "interband_onset_eV": null, "reflectance_percent": {"450 nm": 66, "550 nm": 68, "633 nm": 71, "650 nm": 72}, "permittivity_at_633_nm": {"ε1": -14, "ε2": 15}, "interband_ε2": {"0.5 eV": 92, "0.75 eV": 62, "1 eV": 50, "1.25 eV": 33, "1.5 eV": 26, "2 eV": 15, "3 eV": 6.6, "5 eV": 6.5}, "plasmonic_quality_−ε1/ε2_at_633_nm": 0.93, "colour_CIELAB": {"L*": 86, "a*": 0, "b*": 3, "C*": 3}, "sunlight_absorbed_by_an_opaque_piece_percent": 27, "daylight_through_a_10_nm_film_percent": 27, "width_of_hyperbolic_range_eV": 0.0, "absorption_of_a_small_sphere_in_water_um2_per_um3": {"400 to 700 nm": 21, "700 to 1350 nm": 3.1}, "mean_interband_ε2_from_800_to_2500_nm": 49}, "structure": {"cell": {"a": 4.018, "b": 7.06, "c": 9.488}, "sites": [["La", "2a", 0, 0, 0], ["Cu", "4j", 0.5, 0, 0.2503], ["Zn", "2d", 0.5, 0, 0.5], ["Zn", "8l", 0, 0.1829, 0.3512]], "relaxed_in": "r²SCAN", "starting_structure": "a calculated one from the Alexandria database"}, "ground_state": {"method": "r²SCAN", "program": "dft", "energy_above_hull_meV_per_atom": 69, "magnetic_order": "none"}, "notes_on_the_results": {"notes": ["The free electrons' plasma energy is 5.73 eV (6.4 along a, 4.8 along b and 5.9 along c). The plasmon is given for light polarised along a, where the crystal conducts best. With the transitions between bands, the lowest plasmon lies at 12.40 eV, where that polarisation's ε₁ rises through zero and ε₂, with the free electrons' part, is 0.70.", "Up to 8 eV, the mean ε₂ of the transitions between bands has a local peak of 9.8 at 3.8 eV. For light polarised along a, the ε₂ of the transitions between bands is already over 1 at 0.3 eV, the lowest energy that is looked at, so no onset is given. A clear window, in which it stays under 1 just above the plasmon, is looked for only where the plasmon lies under 5 eV.", "At 633 nm, by axis, ε is −21 + 15i along a, −8.9 + 15i along b and −13 + 16i along c. Depending on the polarisation, it reflects 79% along a, 63% along b and 69% along c, a contrast of 16 points.", "Between 0.5 and 5 eV, a small sphere of it in water absorbs with its most prominent peak at 3.11 eV, where its cross-section for each volume is 51 μm² per μm³ and ε is −4.1 + 5.7i for the polarisation that absorbs most. By 5 eV that cross-section has risen further, to 83. The sphere's plasmon needs ε₁ near −3.5 and a small ε₂."]}, "run_times": {"this_property": ["r²SCAN single point with independent-particle optics (8 atoms, 540 k-points, 270-point k-mesh for the optics, 110 bands, k·p interpolation between the k-points): 2.8 min on 4 vCPUs (AMD EPYC)."]}}